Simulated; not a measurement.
{"formula": "Ti3Ir", "space_group": "Pm-3n", "property": "sound speeds, the Debye temperature, and rough estimates of the thermal conductivity", "method": {"name": "Christoffel's equation for sound, starting from the crystal as relaxed in LDA", "program": "dft", "run_in": "LDA", "by_quantity": ["Debye temperature, longitudinal speed of sound, transverse speed of sound: LDA, from the elastic constants"], "in_general": "The elastic constants, from strained cells in the ground state's own method, give the speeds and the Debye temperature. Cahill's model gives the conductivity of a glass, and Slack's formula a rough one for the crystal, with no scattering calculated and the anharmonicity guessed from Poisson's ratio. In our test on 51 measured crystals, with r²SCAN's elastic constants, Slack's was typically off by a factor of 2.6, either way. The ground state's own program gives the stresses. Our own scripts fit the elastic constants to them, and apply the published formulas."}, "caution": "Some of these results are doubtful; see the notes after them.", "structure": {"cell": {"a": 4.908}, "sites": [["Ti", "6c", 0.25, 0, 0.5], ["Ir", "2a", 0, 0, 0]], "relaxed_in": "LDA", "starting_structure": "a measured one from the Crystallography Open Database"}, "values": {"longitudinal_sound_speed_of_a_polycrystal_in_km/s": 4.69, "shear_sound_speed_of_a_polycrystal_in_km/s": 1.12, "Debye_mean_of_the_sound_speeds_in_km/s": 1.26, "highest_sound_speed_in_any_direction_in_km/s": 4.82, "lowest_sound_speed_in_any_direction_in_km/s": 0.92, "acoustic_impedance_of_a_polycrystal_in_MRayl": 44.2, "Debye_temperature_from_the_elastic_constants_in_K": 153, "least_lattice_thermal_conductivity_at_300_K_by_Cahill's_model_in_W/(m_K)": 0.58, "lattice_thermal_conductivity_at_300_K_by_Slack's_formula_in_W/(m_K)": null}, "notes_on_the_results": {"notes": ["Sound, from the elastic constants by the DFT code's LDA: in a polycrystal 4.69 km/s lengthwise and 1.12 in shear, from a bulk modulus of 192 GPa, a shear modulus of 11.9 GPa and a density of 9.43 g/cm³. Its acoustic impedance is 44.2 MRayl.", "The three waves' speeds in km/s are 4.82, 0.92 and 0.92 along a. Over all directions they range from 0.92 to 4.82.", "Debye temperature: 153 K, from a mean speed of 1.26 km/s, which is over the single crystal's directions and weights the slowest waves most.", "Cahill's model gives 0.58 W/(m K) at 300 K for the conductivity that its lattice would have as a glass, which is roughly the least that it could have.", "In LDA it is a metal, whose electrons carry and scatter heat, so Slack's estimate is left out.", "A strain moves atoms by up to 0.06 Å, so a constant may depend on the strain's size."]}, "run_times": {"this_calculation": ["LDA relaxation in a fixed cell for the elastic constants, 3 runs (8 atoms, 14×14×14 k-mesh): from 4 s (1 step) to 30 s (5 steps) on 16 vCPUs (AMD EPYC), summing to 63 s.", "LDA single point for the elastic constants (8 atoms, 14×14×14 k-mesh): 8 s on 4 vCPUs (AMD EPYC).", "Together these used 17 vCPU-minutes."]}}